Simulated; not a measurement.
{"formula": "La3Pd2PtIn3", "space_group": "P-62m", "property": "Bader charges", "method": {"name": "r²SCAN, with Bader's analysis of the density", "program": "our DFT code", "known_error": "In our tests on over 100 crystals, our DFT code's and VASP's mean charges of an element differed by 0.01 e in the median, and by about 0.3 e at most, in perchlorates, where our DFT code's match a calculation with all the electrons."}, "notes": ["A Bader charge is not an oxidation state: in a salt it's usually smaller, and in an alloy it also counts how the atoms share the space.", "Our own script averages the atoms' charges, and gives any maximum of the density on a bond between two like atoms of a non-metal or metalloid to those atoms.", "Electrons between the atoms, as in an electride, count as an atom's unless the density has a maximum there.", "The values leave out spin–orbit coupling."], "values": {"mean_charges_e": {"La": 1.44, "Pd": -1.31, "Pt": -1.52, "In": -0.06}, "mean_basin_volumes_Å3": {"La": 22.7, "Pd": 26.4, "Pt": 26.1, "In": 23.5}}, "structure": {"cell": {"a": 7.762, "c": 4.168}, "sites": [["La", "3f", 0.4106, 0, 0], ["Pd", "2d", "1/3", "2/3", 0.5], ["Pt", "1a", 0, 0, 0], ["In", "3g", 0.7534, 0, 0.5]], "relaxed_in": "r²SCAN", "starting_structure": "a calculated one from the Open Quantum Materials Database"}, "ground_state": {"method": "r²SCAN", "program": "our DFT code", "energy_above_hull_meV_per_atom": 24, "magnetic_order": "none"}, "run_times": {"this_property": ["Our DFT code, r²SCAN single point with Bader charges (9 atoms, 588 k-points): 45 s on 4 vCPUs (AMD EPYC)."]}}